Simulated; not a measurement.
{"formula": "Nb6W5Al", "space_group": "Immm", "property": "electric field gradients and quadrupole couplings", "method": {"name": "r²SCAN", "program": "dft", "known_error": "In our tests on 74 crystals, 83 quadrupole couplings of various elements lay typically 10% from the measured ones, and within 25% four times in five, though small ones can be far off."}, "notes": ["The gradients are for atoms at rest. Vzz is the tensor's principal value of largest size. A coupling is the size of eQVzz/h, for the isotope's tabulated quadrupole moment Q (Stone, IAEA, INDC(NDS)-0833, 2021). A site's number counts its element's sites in the structure's order.", "Spin–orbit coupling is left out, which can move the gradients at and beside W. In our tests it moved some heavy elements' by next to nothing, and Bi's in Bi₂Se₃ by over half.", "We haven't compared a gradient at W1, W2 and W3 with measurement, so the known error doesn't cover it."], "caution": "Some of these results are doubtful; see the notes after them.", "values": {"sites": {"Nb1": {"Vzz_1e21_V_per_m2": 4.23, "asymmetry": 0.48, "isotope": "93Nb", "quadrupole_coupling_size_MHz": 32.7, "highest_NQR_line_MHz": 5.35}, "Nb2": {"Vzz_1e21_V_per_m2": 3.06, "asymmetry": 0.65, "isotope": "93Nb", "quadrupole_coupling_size_MHz": 23.7, "highest_NQR_line_MHz": 3.81}, "W1": {"Vzz_1e21_V_per_m2": 9.89, "asymmetry": 0.34}, "W2": {"Vzz_1e21_V_per_m2": 1.96, "asymmetry": 0.72}, "W3": {"Vzz_1e21_V_per_m2": 3.42, "asymmetry": 0.99}, "Al": {"Vzz_1e21_V_per_m2": 0.15, "asymmetry": 0.09, "Vzz_axis": "along b", "isotope": "27Al", "quadrupole_coupling_size_MHz": 0.522, "highest_NQR_line_MHz": 0.156}}}, "structure": {"cell": {"a": 4.549, "b": 6.472, "c": 13.738}, "sites": [["Nb", "4g", 0, 0.243, 0], ["Nb", "8l", 0, 0.2528, 0.332], ["W", "2b", 0, 0.5, 0.5], ["W", "4i", 0, 0, 0.1685], ["W", "4j", 0.5, 0, 0.3391], ["Al", "2c", 0.5, 0.5, 0]], "relaxed_in": "r²SCAN", "starting_structure": "a guess, made by putting other elements into a known structure and scaling its cell"}, "ground_state": {"method": "r²SCAN", "program": "dft", "energy_above_hull_meV_per_atom": 58, "magnetic_order": "none"}, "notes_on_the_results": {"notes": ["At Al, a coarser mesh of k-points changes the gradient by 8%.", "By Löwdin's projections, Al's p orbital along the axis of Vzz holds 0.84 electrons, and the two across it 0.84 each on average. These counts move charge from anions to cations, so they compare only between sites with like neighbours, and to about 0.03 electron. In our tests an imbalance of under 0.2 electron followed the gradient poorly.", "At Nb1, Nb2, W1, W2 and W3, a coarser mesh of k-points may change the gradient by up to a quarter, or by 0.04 × 10²¹ V/m² where it is small.", "Where the asymmetry is near 1, Vzz's sign and axis say little."]}, "run_times": {"this_property": ["r²SCAN single point with electric field gradients, 2 runs (12 atoms): 7 s (960 k-points) and 12 s (480 k-points) on 16 vCPUs.", "r²SCAN single point (12 atoms, 480 k-points): 17 s on 16 vCPUs (Intel Xeon).", "Together these used 9.6 vCPU-minutes."]}}